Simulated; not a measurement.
{"material": "Pt(001) on BN(110) (zinc blende structure)", "family": "metal films on covalent crystals", "design": {"metal": "Pt(001)", "substrate": "cBN(110)"}, "interface": "Pt(001) on BN(110) (zinc blende structure)", "metal_structure": "fcc", "model": "A clean film on a clean face, at 0 K. It is strained to a common cell with at least six of its atoms to a layer, and never to a smaller one or a multiple of that, even where the two lattices match, so it usually meets the face at many different sites. The work of adhesion is the work to part them, or twice the metal's surface energy if that is less. The contact angle follows from it by the Young–Dupré equation.", "method": "r²SCAN+rVV10 with PAW at 450 eV, in the DFT code. The learned potential PET-MAD searched for the face's reconstruction and the film's placing, and DFT relaxed the lowest that it found, with the ceramic's lower half held and the film's outer layers rigid. There is no dipole correction. Each material's crystal and surface energy, and an insulator's band edges, were calculated once beforehand, and aren't among this design's timed runs.", "check_against_measurements": {"summary": "This method failed its check. The work of adhesion was compared with published wetting, mostly read at second hand. Nearly all is of liquid drops, whose works were divided by 0.78, the median ratio of the liquids' measured tensions to the calculated surface energies. On 27 pairs, changes were 0.65 J/m² off, where 0.45 was allowed and predicting none gives 0.61, and the values were 0.7 J/m² too high on average, perhaps because the measured faces were oxidised. Changes of metal on one crystal were 0.44 off, against 0.70, and changes of crystal 0.92, against 0.36. The angle was not scored, and the height and the barrier are unchecked. Only six of the listed crystals were compared, and no film of Sb, Bi or a compound.", "properties": {}}, "work_of_adhesion_J_per_m2": 1.93, "work_to_part_J_per_m2": 1.93, "work_to_part_before_sides_relax_J_per_m2": 3.25, "work_to_part_by_PET_MAD_J_per_m2": 1.09, "given_back_as_sides_relax_J_per_m2": {"film": 0.26, "ceramic": 1.07}, "contact_angle_degrees": 103, "metal_surface_energy_J_per_m2": 2.5, "ceramic_surface_energy_mean_of_both_faces_J_per_m2": 3.31, "first_layer_above_highest_ceramic_atom_angstrom": 1.89, "first_layer_to_nearest_ceramic_atom": {"Pt–B": {"least_angstrom": 2.16, "mean_angstrom": 2.32, "film_atoms": 6, "film_atoms_near_the_least": 5, "near_means_within_angstrom": 0.35}, "Pt–N": {"least_angstrom": 2.09, "mean_angstrom": 2.27, "film_atoms": 6, "film_atoms_near_the_least": 5, "near_means_within_angstrom": 0.35}}, "in_the_top_angstrom_of_a_cell_of_the_bare_face": "1 N and 1 B", "area_angstrom2": 46.0, "film_principal_strains": [0.0272, -0.0316], "angle_as_laid_between_film_shortest_in_plane_bond_and_face_shortest_repeat_degrees": 25.2, "k_mesh": [4, 4, 1], "electron_barrier_with_HSE06_edges_eV": 3.31, "ceramic_HSE06_gap_on_its_mesh_eV": 5.8, "barrier_range_over_the_middle_atoms_eV": 0.32, "barrier_definition": "The bulk's HSE06 conduction edge, lined up on the electrostatic potential at the slab's middle atoms, less the slab's r²SCAN+rVV10 Fermi level. The range is the span of those atoms' line-ups. That span is between single sites of a thin, relaxed slab, and isn't the mean's error. In 173 test designs the innermost atoms alone moved the mean by at most about 0.25 eV.", "bulk_HSE06_and_r2SCAN_edges_seconds_on_16_CPUs": 7, "structure_relaxed_by_PET_MAD": {"cell_angstrom": [[-5.101, 3.607, 0.0], [-2.55, -7.213, 0.0], [0.0, 0.0, 26.584]], "elements": ["B", "B", "B", "B", "B", "N", "N", "N", "N", "N", "B", "B", "B", "B", "B", "N", "N", "N", "N", "N", "B", "B", "B", "B", "B", "N", "N", "N", "N", "N", "B", "B", "B", "B", "B", "N", "N", "N", "N", "N", "B", "B", "B", "B", "B", "N", "N", "N", "N", "N", "B", "B", "B", "B", "B", "N", "N", "N", "N", "N", "B", "B", "B", "B", "B", "N", "N", "N", "N", "N", "Pt", "Pt", "Pt", "Pt", "Pt", "Pt", "Pt", "Pt", "Pt", "Pt", "Pt", "Pt", "Pt", "Pt", "Pt", "Pt", "Pt", "Pt", "Pt", "Pt", "Pt", "Pt", "Pt", "Pt"], "positions_angstrom": [[-3.825, -1.991, 5.712], [-3.825, 1.615, 5.712], [-1.275, -1.991, 5.712], [-3.825, -5.598, 5.712], [-6.375, -1.991, 5.712], [-5.1, -2.654, 5.5], [-5.1, 0.953, 5.5], [-2.55, -2.654, 5.5], [-2.55, 0.953, 5.5], [-2.55, -6.26, 5.5], [-5.1, -3.619, 6.72], [-5.1, -0.013, 6.72], [-2.55, -3.619, 6.72], [-2.55, -0.013, 6.72], [-5.1, 3.594, 6.72], [-3.825, -0.888, 6.745], [-6.375, -4.495, 6.745], [-1.275, -0.888, 6.745], [-3.825, -4.495, 6.745], [-6.375, -0.888, 6.745], [-3.825, -1.813, 8.065], [-3.825, 1.793, 8.065], [-1.275, -1.813, 8.065], [-3.825, -5.42, 8.065], [-6.376, -1.813, 8.065], [-5.1, -2.712, 8.053], [-5.1, 0.895, 8.053], [-2.55, -2.712, 8.053], [-2.55, 0.895, 8.053], [-2.55, -6.318, 8.053], [-5.101, -3.607, 9.327], [-5.101, 0.0, 9.327], [-2.55, -3.607, 9.327], [-2.55, 0.0, 9.327], [0.0, 0.0, 9.327], [-3.826, -0.902, 9.327], [-3.826, 2.705, 9.327], [-1.275, -0.902, 9.327], [-3.826, -4.508, 9.327], [-6.376, -0.902, 9.327], [-3.824, -1.812, 10.58], [-3.827, 1.802, 10.598], [-1.276, -1.798, 10.594], [-3.823, -5.416, 10.605], [-6.378, -1.812, 10.596], [-5.098, -2.716, 10.612], [-5.105, 0.906, 10.591], [-2.552, -2.709, 10.605], [-2.551, 0.907, 10.612], [-2.549, -6.311, 10.602], [-5.095, -3.644, 11.903], [-5.12, -0.007, 11.862], [-2.547, -3.644, 11.895], [-2.554, 0.01, 11.905], [-5.087, 3.609, 11.882], [-3.83, -0.865, 11.879], [-6.386, -4.498, 11.89], [-1.269, -0.861, 11.89], [-3.815, -4.522, 11.925], [-6.382, -0.901, 11.872], [-3.805, -1.924, 12.915], [-3.901, 1.729, 13.111], [-1.283, -1.893, 13.022], [-3.804, -5.524, 13.144], [-6.341, -1.824, 13.13], [-5.059, -2.641, 13.094], [-5.155, 0.884, 13.078], [-2.558, -2.624, 13.06], [-2.585, 0.966, 13.138], [-2.495, -6.318, 13.145], [-5.795, -6.537, 15.146], [-9.705, -5.325, 15.095], [-8.459, -7.785, 14.915], [-7.379, -10.221, 15.136], [-11.034, -8.808, 15.26], [-7.24, -4.132, 14.868], [-5.224, -4.64, 17.188], [-9.038, -3.569, 17.121], [-7.69, -5.878, 17.01], [-6.516, -8.277, 17.126], [-10.303, -7.031, 17.163], [-9.066, -9.431, 17.105], [-5.835, -6.465, 19.122], [-9.66, -5.263, 19.122], [-8.385, -7.667, 19.122], [-7.11, -10.072, 19.122], [-10.935, -8.869, 19.122], [-7.11, -4.06, 19.122], [-5.197, -4.661, 21.084], [-9.022, -3.459, 21.084], [-7.747, -5.864, 21.084], [-6.472, -8.268, 21.084], [-10.298, -7.066, 21.084], [-9.022, -9.47, 21.084]]}, "structure_relaxed_by_DFT": {"cell_angstrom": [[-5.101, 3.607, 0.0], [-2.55, -7.213, 0.0], [0.0, 0.0, 26.584]], "elements": ["B", "B", "B", "B", "B", "N", "N", "N", "N", "N", "B", "B", "B", "B", "B", "N", "N", "N", "N", "N", "B", "B", "B", "B", "B", "N", "N", "N", "N", "N", "B", "B", "B", "B", "B", "N", "N", "N", "N", "N", "B", "B", "B", "B", "B", "N", "N", "N", "N", "N", "B", "B", "B", "B", "B", "N", "N", "N", "N", "N", "B", "B", "B", "B", "B", "N", "N", "N", "N", "N", "Pt", "Pt", "Pt", "Pt", "Pt", "Pt", "Pt", "Pt", "Pt", "Pt", "Pt", "Pt", "Pt", "Pt", "Pt", "Pt", "Pt", "Pt", "Pt", "Pt", "Pt", "Pt", "Pt", "Pt"], "positions_angstrom": [[-3.825, -1.991, 5.712], [-3.825, 1.615, 5.712], [-1.275, -1.991, 5.712], [-3.825, -5.598, 5.712], [-6.375, -1.991, 5.712], [-5.1, -2.654, 5.5], [-5.1, 0.953, 5.5], [-2.55, -2.654, 5.5], [-2.55, 0.953, 5.5], [-2.55, -6.26, 5.5], [-5.1, -3.619, 6.72], [-5.1, -0.013, 6.72], [-2.55, -3.619, 6.72], [-2.55, -0.013, 6.72], [-5.1, 3.594, 6.72], [-3.825, -0.888, 6.745], [-6.375, -4.495, 6.745], [-1.275, -0.888, 6.745], [-3.825, -4.495, 6.745], [-6.375, -0.888, 6.745], [-3.825, -1.813, 8.065], [-3.825, 1.793, 8.065], [-1.275, -1.813, 8.065], [-3.825, -5.42, 8.065], [-6.376, -1.813, 8.065], [-5.1, -2.712, 8.053], [-5.1, 0.895, 8.053], [-2.55, -2.712, 8.053], [-2.55, 0.895, 8.053], [-2.55, -6.318, 8.053], [-5.101, -3.607, 9.327], [-5.101, 0.0, 9.327], [-2.55, -3.607, 9.327], [-2.55, 0.0, 9.327], [0.0, 0.0, 9.327], [-3.826, -0.902, 9.327], [-3.826, 2.705, 9.327], [-1.275, -0.902, 9.327], [-3.826, -4.508, 9.327], [-6.376, -0.902, 9.327], [-3.823, -1.817, 10.584], [-3.826, 1.799, 10.606], [-1.276, -1.802, 10.601], [-3.823, -5.42, 10.613], [-6.379, -1.815, 10.601], [-5.097, -2.718, 10.608], [-5.104, 0.903, 10.593], [-2.551, -2.71, 10.602], [-2.549, 0.903, 10.613], [-2.549, -6.314, 10.603], [-5.097, -3.652, 11.91], [-5.121, -0.012, 11.866], [-2.547, -3.643, 11.902], [-2.553, 0.004, 11.915], [-5.085, 3.603, 11.892], [-3.826, -0.87, 11.877], [-6.387, -4.508, 11.891], [-1.268, -0.869, 11.896], [-3.814, -4.524, 11.921], [-6.381, -0.903, 11.866], [-3.804, -1.921, 12.92], [-3.902, 1.742, 13.125], [-1.283, -1.884, 13.044], [-3.807, -5.505, 13.157], [-6.334, -1.814, 13.124], [-5.06, -2.649, 13.082], [-5.159, 0.864, 13.089], [-2.558, -2.624, 13.066], [-2.583, 0.966, 13.136], [-2.49, -6.315, 13.147], [-5.751, -6.48, 15.138], [-9.661, -5.236, 15.09], [-8.436, -7.697, 14.86], [-7.354, -10.135, 15.133], [-11.015, -8.73, 15.234], [-7.212, -4.075, 14.855], [-5.24, -4.588, 17.161], [-8.997, -3.464, 17.115], [-7.699, -5.811, 16.989], [-6.506, -8.209, 17.099], [-10.285, -6.964, 17.126], [-9.047, -9.364, 17.07], [-5.829, -6.405, 19.057], [-9.654, -5.202, 19.057], [-8.379, -7.607, 19.057], [-7.104, -10.011, 19.057], [-10.929, -8.809, 19.057], [-7.104, -4.0, 19.057], [-5.191, -4.601, 21.02], [-9.016, -3.399, 21.02], [-7.741, -5.804, 21.02], [-6.466, -8.208, 21.02], [-10.292, -7.006, 21.02], [-9.016, -9.41, 21.02]]}, "run_times": ["search of a film's placings with PET-MAD (94 atoms): 61 s on 16 vCPUs (AMD EPYC).", "r²SCAN+rVV10 relaxation of a slab, 5 runs (24 to 94 atoms): 64 to 262 s each on 16 vCPUs (AMD EPYC, Intel Xeon).", "r²SCAN+rVV10 levels of a slab (94 atoms): 68 s on 16 vCPUs (Intel Xeon)."]}